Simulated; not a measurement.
{"formula": "KScSiS4", "space_group": "P2_1", "property": "refractive index and optical absorption", "method": {"name": "r²SCAN by independent particles, moved to HSE06's gap, without excitons, local fields, phonons or spin–orbit coupling", "program": "dft", "known_error": "In our tests on 54 crystals with direct gaps over 1.2 eV, it missed the refractive index measured below the gap by 3% on average, while Abbe numbers were about a quarter too high, and absorption near the edge was often only half the measured."}, "notes": ["The onsets share the error of HSE06's gap. In our tests on 150 semiconductors to which it gave 1 to 4 eV, HSE06 missed the measured gap by 0.3 eV on average, and was up to about 1 eV too narrow in ionic ones.", "Coordinates of k are in the reciprocal axes of the conventional cell.", "The remaining notes are on the crystal's structure and ground state.", "The gap in r²SCAN is typically 20 to 30% too narrow, by our tests."], "values": {"refractive_index_at_long_wavelengths": 2.21, "electronic_permittivity": 4.87, "refractive_index_at_589_nm": 2.31, "refractive_index_at_589_nm_by_polarisation": {"nearly perpendicular to the ab plane": 2.23, "along b": 2.31, "at 3° from a": 2.38}, "birefringence_at_long_wavelengths": 0.126, "birefringence_at_589_nm": 0.156, "abbe_number": 16, "onset_of_direct_absorption_at_1_per_μm_eV": 3.55, "onset_above_band_gap_eV": 0.16, "onset_of_direct_absorption_at_10_per_μm_eV": 3.9, "direct_absorption_at_589_nm_per_μm": 0, "efficiency_of_an_ideal_solar_cell_0.5_μm_thick_by_direct_absorption_percent": 1.1}, "structure": {"cell": {"a": 6.176, "b": 6.502, "c": 8.534, "beta": 107.76}, "sites": [["K", "2a", 0.2395, 0, 0.4382], ["Sc", "2a", 0.2695, 0.9819, 0.9518], ["Si", "2a", 0.2764, 0.5179, 0.1667], ["S", "2a", 0.0589, 0.5787, 0.9281], ["S", "2a", 0.0733, 0.5149, 0.3235], ["S", "2a", 0.4751, 0.2535, 0.7896], ["S", "2a", 0.4865, 0.253, 0.1901]], "relaxed_in": "r²SCAN", "starting_structure": "a calculated one from the Open Quantum Materials Database"}, "ground_state": {"method": "r²SCAN", "program": "dft", "energy_above_hull_meV_per_atom": 21, "magnetic_order": "none"}, "notes_on_the_results": {"notes": ["Every transition is moved up by 0.80 eV, which makes the least direct gap 3.42 eV, as in HSE06. The band gap in HSE06 is 3.38 eV, and without phonons nothing is absorbed between the two.", "The transition across r²SCAN's least direct gap, at the zone-boundary point k = (0.5, 0, −0.5), is forbidden or nearly so: its Kane energy 2|p|²/m is under 0.01 eV. The first transition at that point whose mean Kane energy is 1 eV or more lies 1.54 eV higher.", "Some polarisation reaches 1 per μm at 3.53 eV, and at 3.71 eV all of them do, a spread of 0.18 eV. The first polarisation lies at 9° from a and the last perpendicular to the ab plane, 83° apart.", "Up to 10 eV, the mean ε₂, smoothed by 0.1 eV, has peaks of 5.7 at 5.2 eV, 6.1 at 7.4 eV and 6.1 at 8.4 eV."]}, "run_times": {"this_property": ["HSE06 single point with band energies (14 atoms, 30 k-points, bands at 8 k-points): 16 s on 16 vCPUs (AMD EPYC).", "r²SCAN single point with independent-particle optics (14 atoms, 60 k-points, 119 bands, k·p interpolation between the k-points): 1.9 min on 4 vCPUs (Intel Xeon).", "r²SCAN single point with independent-particle optics (14 atoms, 60 k-points, 1 k-point for the optics, 38 empty bands): 50 s on 4 vCPUs (Intel Xeon).", "Together these used 15 vCPU-minutes."]}}